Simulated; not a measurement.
{"formula": "CaGd2B10O19", "space_group": "C2", "property": "Mössbauer parameters", "of": {"nucleus": "155Gd"}, "method": {"name": "r²SCAN", "program": "dft", "known_error": "In our tests its isomer shifts missed 17 measured ones by 0.02 mm/s on average, of a range of 0.7."}, "notes": ["The parameters are for atoms at rest. Velocities are for the γ ray of 86.5 keV. The coupling is eQVzz, for the ground level's tabulated quadrupole moment Q of +1270 mb (Stone, IAEA, INDC(NDS)-0833, 2021).", "The isomer shift is against a source in SmPd₃, from the density at the nucleus by a straight line that is fitted to the measured shifts of 17 sites. Thirteen of those sites are in closely related silicides, and none is in an oxide. In our tests on three metals, Vzz was 0.4 to 1.6 times the measured one.", "Spin–orbit coupling is left out, which can move the gradients at and beside Gd. In our tests it moved some heavy elements' by next to nothing, and Bi's in Bi₂Se₃ by over half.", "The gradients are those of the magnetic state, whose order, uneven filling of the orbitals or slight distortion can give a site a gradient or an asymmetry that the structure's symmetry forbids.", "The remaining notes are on the crystal's structure and ground state.", "The gap in r²SCAN is typically 20 to 30% too narrow, by our tests.", "r²SCAN can choose the wrong magnetic order, or give one to a crystal that really has none."], "caution": "The crystal's structure or ground state is in some doubt; see the notes after the results.", "values": {"sites": {"Gd": {"isomer_shift_mm_per_s": 0.64, "quadrupole_coupling_mm_per_s": -6.67, "Vzz_1e21_V_per_m2": -15.2, "asymmetry": 0.4, "Vzz_axis": "at 18° to its shortest bond (to O)"}}}, "structure": {"cell": {"a": 10.861, "b": 6.496, "c": 8.965, "beta": 91.96}, "sites": [["Ca", "2a", 0, 0.0066, 0], ["Gd", "4c", 0.1578, 0.1796, 0.643], ["B", "4c", 0.0433, 0.5103, 0.343], ["B", "4c", 0.0731, 0.8805, 0.3751], ["B", "4c", 0.1104, 0.7491, 0.7715], ["B", "4c", 0.1776, 0.203, 0.296], ["B", "4c", 0.2325, 0.2111, 0.026], ["O", "2b", 0, 0.9539, 0.5], ["O", "4c", 0.0097, 0.898, 0.7557], ["O", "4c", 0.0744, 0.3089, 0.3751], ["O", "4c", 0.0698, 0.5406, 0.7195], ["O", "4c", 0.1199, 0.6655, 0.3878], ["O", "4c", 0.1464, 0.1911, 0.1372], ["O", "4c", 0.1459, 0.7409, 0.9308], ["O", "4c", 0.1857, 0.0018, 0.3697], ["O", "4c", 0.1904, 0.1914, 0.8843], ["O", "4c", 0.211, 0.8217, 0.6809]], "relaxed_in": "r²SCAN", "starting_structure": "a guess, made by putting other elements into another crystal's structure, and relaxing or resizing it with learned potentials"}, "ground_state": {"method": "r²SCAN", "program": "dft", "energy_above_hull_meV_per_atom": 0, "magnetic_order": "ferromagnetic", "kind_of_order_is_decided_in_this_method": false}, "notes_on_the_results": {"notes": ["No hyperfine field is given, since in our tests at Eu and Gd its contact part was 3 to 8 times the whole measured field.", "The remaining notes are on the crystal's structure and ground state.", "The magnetic order is undecided, since the lowest states are too close to rank with confidence."]}, "run_times": {"this_property": ["r²SCAN single point with electric field gradients (32 atoms, 144 k-points, spin-polarised): 2.2 min on 16 vCPUs (Intel Xeon)."]}}